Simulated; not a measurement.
{"formula": "Sr2ScAlSe5", "space_group": "Cmc2_1", "property": "surface energy and band edges", "of": {"face": "(1 0 0)", "termination": "half a plane of Sr2ScAlSe5, with Sr2ScAlSe5 at 2.01 Å beneath it as cut"}, "method": {"name": "r²SCAN+rVV10 on a slab, with HSE06 for the band edges that are marked so", "program": "dft", "known_error": "In our tests on ten faces, ionisation energies were on average 0.4 eV off in HSE06 and 0.8 in r²SCAN, and up to 1.1 and 1.7 too low (MgO), and seven faces' affinities 0.3 and 0.4 eV off on average, and up to 0.9 and 1.2; the surface energy is untested."}, "notes": ["The band edges are the crystal's own, and leave out the face's states in the gap.", "The cut leaves half of one plane on each side, and a face that ends in a whole plane can have very different values.", "The cut breaks 10.5 Sr–Se (3.07 to 3.41 Å), 3.5 Sc–Se (2.68 to 2.80 Å) and 1.7 Al–Se (2.43 Å) bonds per nm², for the two new faces together.", "The slab is bare and stoichiometric. A learned potential (PET-OMat) chose its cut and starting positions, from which r²SCAN+rVV10 relaxed it, with its middle held. A reconstruction may have been missed.", "The remaining notes are on the crystal's structure and ground state.", "The gap in r²SCAN+rVV10 is typically 20 to 30% too narrow, by our tests."], "values": {"surface_energy_J_per_m2": 0.89, "ionisation_energy_eV": 5.17, "electron_affinity_eV": 3.32, "ionisation_energy_hse06_eV": 5.43, "electron_affinity_hse06_eV": 3.03, "gap_at_face_eV": 1.66, "filled_surface_states_above_valence_top_eV": 0.19, "tensile_surface_stress_averaged_over_directions_N_per_m": 0.1, "outer_atoms_move_out_from_slab_middle_A": {"Sr": -0.17, "Se": {"least": -0.04, "greatest": 0.29}, "Al": -0.36, "Sc": -0.53}}, "structure": {"cell": {"a": 4.011, "b": 18.036, "c": 12.73}, "sites": [["Sr", "4a", 0, 0.1182, 0], ["Sr", "4a", 0, 0.1286, 0.362], ["Sc", "4a", 0, 0.2091, 0.6562], ["Al", "4a", 0, 0.4389, 0.2502], ["Se", "4a", 0, 0.0487, 0.6433], ["Se", "4a", 0, 0.2924, 0.0167], ["Se", "4a", 0, 0.311, 0.3075], ["Se", "4a", 0, 0.3525, 0.6781], ["Se", "4a", 0, 0.5011, 0.4104]], "relaxed_in": "r²SCAN+rVV10", "starting_structure": "a calculated one from the Alexandria database", "slab": {"atoms": 162, "thickness_A": 18.1, "surface_cell": {"a": 12.73, "b": 18.04, "gamma": 90.0}}}, "ground_state": {"method": "r²SCAN+rVV10", "program": "dft", "energy_above_hull_meV_per_atom": 7, "magnetic_order": "none"}, "notes_on_the_results": {"notes": ["Another cut of this face gives 0.94 J/m²."]}, "run_times": {"this_property": ["The learned potential PET-OMat, first guess at the structure, which DFT may not use (18 atoms): 9 s on 4 vCPUs (AMD EPYC).", "The learned potential PET-OMat, screening and relaxations of candidate slabs, 4 runs (at most 128 atoms): from 43 s (1 face) to 4.9 min (14 faces) on 16 vCPUs, summing to 8.9 min.", "r²SCAN+rVV10 relaxation in a fixed cell, 6 runs (cell with vacuum): from 49 s (36 atoms, 8 k-points, 6 steps) to 5.1 min (162 atoms, 2 k-points, 6 steps) on 16 vCPUs (Intel Xeon), summing to 18 min.", "r²SCAN+rVV10 single point, 16 runs: from 28 s (18 atoms, 84 k-points) to 6.2 min (162 atoms, 4 k-points, cell with vacuum) on 16 vCPUs (Intel Xeon), summing to 34 min.", "r²SCAN+rVV10 single point, 3 runs (18 atoms): from 38 s (30 k-points) to 45 s (40 k-points) on 4 vCPUs (Intel Xeon), summing to 2.1 min.", "r²SCAN+rVV10 single point with band energies, 3 runs (cell with vacuum): from 3.5 min (54 atoms, 21 k-points, bands at 21 k-points) to 18 min (162 atoms, 4 k-points, bands at 9 k-points) on 16 vCPUs (Intel Xeon), summing to 40 min.", "r²SCAN+rVV10 single point with band energies, 2 runs (18 atoms, 20 k-points, bands at 1 k-point): 24 to 46 s each on 4 vCPUs (Intel Xeon).", "HSE06 single point, 4 runs: from 23 s (18 atoms, 20 k-points) to 4.3 min (108 atoms, 1 k-point, cell with vacuum) on 16 vCPUs, summing to 11 min.", "Together these used 30 vCPU-hours.", "These runs were for 5 cuts of its faces together."]}}